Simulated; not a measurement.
{"formula": "Rb2TeBr6", "space_group": "Fm-3m", "property": "relaxed structure and ground state", "method": {"name": "r²SCAN", "program": "VASP 6.6.1", "in_general": "The crystal is relaxed with density functional theory in VASP, a plane-wave PAW code, using r²SCAN, a meta-GGA functional, with spin. DFT starts from a learned potential's guess (PET-MAD or PET-OMat) where that lies near the starting structure, and from the starting structure too where the guess goes far. A few collinear magnetic orders are tried wherever a moment survives, and the relaxation keeps the starting symmetry unless such an order lowers it. All this is at 0 K, for perfectly ordered crystals, without zero-point energy, spin–orbit coupling, a Hubbard U or long-range dispersion forces. VASP gives the energies, forces and stresses, and our own optimiser moves the atoms and the cell, with the stress corrected for the finite cutoff."}, "values": {"volume_Å3_per_atom": 35.65, "density_g_per_cm3": 4.03, "formation_energy_eV_per_atom": -1.192, "cohesive_energy_eV_per_atom": 2.49, "band_gap_eV": 2.15, "least_direct_gap_eV": 2.42, "magnetic_order": "none"}, "structure": {"cell": {"a": 10.867}, "sites": [["Rb", "8c", 0.25, 0.25, 0.25], ["Te", "4a", 0, 0, 0], ["Br", "24e", 0.2497, 0, 0]], "relaxed_in": "r²SCAN", "starting_structure": "a calculated one from the Materials Project", "before_relaxation": {"space_group": "Fm-3m", "cell": {"a": 11.128}, "sites": [["Rb", "8c", 0.25, 0.25, 0.25], ["Te", "4a", 0, 0, 0], ["Br", "24e", 0.2457, 0, 0]]}}, "notes_on_the_results": {"notes": ["Relaxed Rb₂TeBr₆: space group Fm-3m, 9 atoms in the primitive cell, 35.65 Å³ per atom, 4.03 g/cm³", "Neighbours: Rb has 12 Br at 3.84 Å [RbBr₁₂ cuboctahedron]. Te has 6 Br at 2.71 Å [TeBr₆ octahedron]. Br has 1 Te at 2.71 Å and 4 Rb at 3.84 Å.", "Formation energy: −1.192 eV per atom, from bcc Rb (space group Im-3m), trigonal Te (space group P3_121) and solid Br₂ (space group Cmce).", "Magnetism: no moments survive from a start with parallel spins.", "Band gap (r²SCAN): 2.15 eV, indirect, from W to L. The least direct gap is 2.42 eV, at L."]}, "run_times": {"this_calculation": ["The learned potential PET-MAD, first guess at the structure, which DFT may not use (9 atoms): 13 s on 4 vCPUs (AMD EPYC).", "VASP, r²SCAN single point (9 atoms, 16 k-points, spin-polarised, light settings): 8.1 min on 4 vCPUs (AMD EPYC).", "The learned potential PET-OMat, finite-difference Hessian to precondition DFT's relaxation, 2 runs (9 atoms): 9 to 10 s each on 4 vCPUs (AMD EPYC).", "VASP, r²SCAN relaxation, 2 runs (9 atoms, 3 steps): 3.0 min (16 k-points) and 4.6 min (4×4×4 k-mesh) on 4 vCPUs (AMD EPYC).", "VASP, r²SCAN single point with band energies (9 atoms, 3×3×3 k-mesh, bands at 33 k-points): 3.0 min on 4 vCPUs (AMD EPYC).", "Together these used 77 vCPU-minutes."]}}